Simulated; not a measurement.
{"formula": "TiAl", "space_group": "Pmma", "property": "magnetic ground state among collinear orders", "method": {"name": "r²SCAN", "program": "dft", "known_error": "On metals with no moment on V to Ni or in an f shell in our tests, it told rightly whether a magnet has a net moment or is an antiferromagnet in 4 of 7, gave moments to 7 of 18 that have no magnetic order, and made weak magnets' moments several times too large. Its competing phases and elements may have used one too. Put on one zero, their energies agreed within 0.13 meV per atom in nine of ten, but about one magnetic run in fifty ended in another state."}, "notes": ["The moments are spins alone, and a site's is that within a sphere whose radius is about 0.4 of its atom's shortest bond.", "r²SCAN can give a metal moments that are too large, or that the real one lacks, and can choose the wrong order."], "caution": "Some of these results are doubtful; see the notes after them.", "structure": {"cell": {"a": 4.564, "b": 2.884, "c": 4.914}, "sites": [["Ti", "2e", 0.25, 0, 0.162], ["Al", "2f", 0.25, 0.5, 0.659]], "relaxed_in": "r²SCAN", "starting_structure": "a calculated one from the Open Quantum Materials Database"}, "values": {"magnetic_order": "antiferromagnetic", "kind_of_order_is_decided_in_this_method": true, "net_moment_μB_per_formula_unit": 0.0, "site_moments_μB": {"Ti": [0.73, -0.73]}, "list_of_orders": [{"order": "spins opposed in none of the Ti–Ti pairs at 2.78 Å, half at 2.90 Å and 2/3 at 4.02 Å", "energy_meV_per_magnetic_atom": -22}, {"order": "the ground state's order (spins opposed in none of the Ti–Ti pairs at 2.78 Å, all at 2.90 Å and all at 4.02 Å)", "energy_meV_per_magnetic_atom": -21}, {"order": "spins opposed in none of the Ti–Ti pairs at 2.78 Å, none at 2.90 Å and 1/3 at 4.02 Å", "energy_meV_per_magnetic_atom": -14.6}, {"order": "spins opposed in none of the Ti–Ti pairs at 2.78 Å, all at 2.90 Å and 2/3 at 4.02 Å", "energy_meV_per_magnetic_atom": -2.4}, {"order": "parallel spins", "energy_meV_per_magnetic_atom": 0}, {"order": "spins opposed in all of the Ti–Ti pairs at 2.78 Å, none at 2.90 Å and all at 4.02 Å (0.3 μB on Ti)", "energy_meV_per_magnetic_atom": 23}]}, "ground_state": {"method": "r²SCAN", "program": "dft", "energy_above_hull_meV_per_atom": 27}, "notes_on_the_results": {"notes": ["By their coarse meshes of k-points, the list's energies can be several meV off.", "The crystal lies 27 meV per atom above another structure of this formula, one from the Materials Project in space group P4/mmm.", "Spins are parallel out to 2.78 Å, and opposed in all of the Ti–Ti pairs at 2.88 Å and in all at 4.01 Å.", "This is the lowest state found from 14 collinear starts. The list's distances and energies, per Ti, are from rougher runs with fewer k-points, on the structure relaxed from parallel spins. With the two compared states relaxed and with the full k-points, this state lies 23 meV per Ti below parallel spins. The order that is lowest in the list has no final run to set against this one, so the pattern of the opposed spins is in doubt. The list leaves out further states, from +23 up."]}}